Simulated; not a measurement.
{"formula": "SrLa6In5", "space_group": "Immm", "property": "magnetic moments under pressure", "method": {"name": "r²SCAN, from cells of slightly less and more volume with the shape and atoms relaxed, at 0 K", "program": "dft", "known_error": "In our tests of r²SCAN on three strongly magnetic metals, the net moment's fall with pressure was within 12% of the measured one in two of them, but three times too small in YFe₂, and in 29 crystals whose d ln m/d ln V was 1 or more, another meta-GGA found no magnetic order in half, and typically differed by a factor of two in the rest."}, "caution": "Some of these results are doubtful; see the notes after them.", "values": {"log_moment_slope_with_log_volume": 0.45, "hydrostatic_bulk_modulus_GPa": 42.7}, "structure": {"cell": {"a": 5.86, "b": 7.475, "c": 17.729}, "sites": [["Sr", "2a", 0, 0, 0], ["La", "4h", 0, 0.2119, 0.5], ["La", "8l", 0, 0.2596, 0.1798], ["In", "2d", 0.5, 0, 0.5], ["In", "4i", 0, 0, 0.3312], ["In", "4j", 0.5, 0, 0.1445]], "relaxed_in": "r²SCAN", "starting_structure": "a calculated one from the Alexandria database"}, "ground_state": {"method": "r²SCAN", "program": "dft", "energy_above_hull_meV_per_atom": 72, "magnetic_order": "ferromagnetic", "kind_of_order_is_decided_in_this_method": false}, "notes_on_the_results": {"notes": ["With 2% less and more volume (steps of 0.02 in ln V), and the shape and atoms relaxed, in the same magnetic order, the pressure changes by +0.89 and −0.82 GPa, which is a bulk modulus of 42.7 GPa. Each 1% of volume changes a by 0.21%, b by 0.47% and c by 0.32%.", "The integral of the spin density's size, which is 0.11 μB per atom, changes by −0.86% when squeezed and by +0.92% when stretched, so d ln m/d ln V is 0.45. The net moment changes by +0.010 and −0.011 μB per formula unit.", "Its elastic constants didn't settle whether the structure is mechanically stable, and these results are for it with its symmetry kept.", "The remaining notes are on the crystal's structure and ground state.", "The magnetic order is undecided, since the lowest states are too close to rank with confidence. DFT often gives a metal weak moments that the real one lacks, so this one's may not be real."]}, "run_times": {"this_property": ["r²SCAN relaxation in a fixed cell, 8 runs (12 atoms, 240 k-points, spin-polarised): from 53 s (1 step) to 3.3 min (4 steps) on 16 vCPUs (Intel Xeon), summing to 15 min."]}}